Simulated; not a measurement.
{"formula": "GaICl", "space_group": "C2/m", "property": "band gap", "method": {"name": "HSE06, without phonons or spin–orbit coupling, but for the values that name the coupling", "program": "dft", "known_error": "In our tests on 31 oxides and halides of Zn, Cd, Ga, In, Ge, Sn or Sb, HSE06's gap was nearly always narrower than the measured one, by 0.55 eV on average."}, "notes": ["The change that spin–orbit coupling makes to the gap is from HSE06 made self-consistent with it.", "Coordinates of k are in the reciprocal axes of the conventional cell."], "values": {"band_gap_eV": 3.07, "gap_type": "direct", "valence_top_at": "zone-boundary point k = (1, 0, 0)", "conduction_bottom_at": "zone-boundary point k = (1, 0, 0)", "least_direct_gap_eV": 3.07, "band_gap_with_spin_orbit_eV": 2.99, "least_direct_gap_with_spin_orbit_eV": 2.99}, "structure": {"cell": {"a": 16.364, "b": 3.984, "c": 6.5, "beta": 106.46}, "sites": [["Ga", "4i", 0.0757, 0, 0.0264], ["I", "4i", 0.3779, 0, 0.1934], ["Cl", "4i", 0.1626, 0, 0.3447]], "relaxed_in": "r²SCAN+rVV10", "starting_structure": "a calculated one from the Alexandria database"}, "ground_state": {"method": "r²SCAN+rVV10", "program": "dft", "energy_above_hull_meV_per_atom": 15, "band_gap_eV": 2.49, "band_gap_with_spin_orbit_eV": 2.42, "magnetic_order": "none"}, "run_times": {"this_property": ["HSE06 single point with band energies, 2 runs (6 atoms): 9 s (30 k-points, bands at 1 k-point) and 15 s (48 k-points, bands at 3 k-points) on 16 vCPUs (AMD EPYC).", "HSE06+SOC single point with band energies (6 atoms, 30 k-points, bands at 1 k-point): 41 s on 16 vCPUs (AMD EPYC).", "Together these used 17 vCPU-minutes."]}}